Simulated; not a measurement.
{"formula": "Sc2ZrIn3", "space_group": "P4/mmm", "property": "orbital make-up of the electronic states", "method": {"name": "r²SCAN, with Löwdin's projections of the states", "program": "our DFT code", "known_error": "In our tests on 61 crystals, our DFT code and VASP agreed within 0.05 eV on a centre and 1 point on a share nine times in ten, but another choice of orbitals often changes a share by 10 to 60% of itself, and typically moves a centre by 0.1 eV, or by 0.3 for an early metal's d and 0.7 for a metal's p."}, "notes": ["Our DFT code projects the states on free atoms' orbitals, made orthogonal by Löwdin's method, and our own script averages over energy, so counts and shares are approximate.", "A shell's centre is the mean energy of the middle 80% of its filled states, over all its element's atoms, and its marks are the means around their 10% and 90% points. Its count includes its share of the bonds, so a formally empty shell has one too.", "Energies are from the Fermi level, and states are counted down to −17 eV. A shell may have gaps between its marks, so its centre is a mean and needn't be a level. Weight in a distant band can pull a mark far out, and the centre too.", "Densities of states are of both spins, and are converged to about 5%, except beside narrow peaks and in dips. Those at the Fermi level are averaged over about 0.1 eV, so beside a steep edge they take in its tail.", "The rest of the states lies in shells that aren't named, such as most elements' outer s, or in no orbital, as between the atoms. Most metals' empty p shells aren't projected on, so their neighbours' counts and shares take in part of that weight.", "The d shell of Sc is wide enough to take in part of the neighbours' states, so its weight in the filled states and at the Fermi level can be too high.", "These states are calculated without spin–orbit coupling, which would split In 5p.", "The remaining notes are on the crystal's structure and ground state.", "r²SCAN can give a metal moments that are too large, or that the real one lacks, and can choose the wrong order."], "caution": "The crystal's structure or ground state is in some doubt; see the notes after the results.", "values": {"filled_shells": {"Sc 3d": {"electrons_per_atom": 1.9, "centre_eV": -1.4, "lower_mark_eV": -4.5, "upper_mark_eV": -0.2}, "Zr 4d": {"electrons_per_atom": 3.1, "centre_eV": -1.55, "lower_mark_eV": -4.7, "upper_mark_eV": -0.3}, "In 5s": {"electrons_per_atom": 1.1, "centre_eV": -5.99, "lower_mark_eV": -8.1, "upper_mark_eV": -2.8}, "In 5p": {"electrons_per_atom": 2.4, "centre_eV": -2.62, "lower_mark_eV": -6.4, "upper_mark_eV": -0.8}}, "states_at_the_fermi_level_per_eV_per_atom": 0.58, "mean_states_per_eV_per_atom_in_ranges_from_the_fermi_level": {"−1.5 to 0 eV": 0.69, "−0.3 to 0 eV": 0.57, "0 to 0.3 eV": 0.51, "0 to 1.5 eV": 0.64}, "shares_at_the_fermi_level_percent": {"Sc 3d": 46, "Zr 4d": 30, "In 5p": 17, "In 5s": 2, "the rest": 5}, "states_at_the_fermi_level_per_eV_per_atom_of_its_element": {"Sc 3d": 0.81, "Zr 4d": 1.05, "In 5s": 0.02, "In 5p": 0.19}}, "structure": {"cell": {"a": 3.164, "c": 13.251}, "sites": [["Sc", "2g", 0, 0, 0.332], ["Zr", "1a", 0, 0, 0], ["In", "1d", 0.5, 0.5, 0.5], ["In", "2h", 0.5, 0.5, 0.1669]], "relaxed_in": "r²SCAN", "starting_structure": "a calculated one from the Alexandria database"}, "ground_state": {"method": "r²SCAN", "program": "our DFT code", "energy_above_hull_meV_per_atom": 1, "magnetic_order": "antiferromagnetic", "kind_of_order_is_decided_in_this_method": false}, "notes_on_the_results": {"notes": ["Within 1.5 eV of the Fermi level the density of states, per eV and atom and averaged over about 0.1 eV, is highest (0.98) at +0.95 eV. Within 1.5 eV of the Fermi level it is lowest (0.43) at +0.65 eV.", "The remaining notes are on the crystal's structure and ground state.", "The magnetic order is undecided, since the lowest states are too close to rank with confidence."]}, "run_times": {"this_property": ["Our DFT code, r²SCAN single point with density of states (6 atoms, 363 k-points, 2,205-point k-mesh for the density of states, spin-polarised): 35 s on 16 vCPUs (AMD EPYC)."]}}